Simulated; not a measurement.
{"formula": "Ti2MnCoPt2Al2", "space_group": "P-4m2", "property": "Bader charges", "method": {"name": "r²SCAN, with Bader's analysis of the density", "program": "our DFT code", "known_error": "In our tests on over 100 crystals, our DFT code's and VASP's mean charges of an element differed by 0.01 e in the median, and by about 0.3 e at most, in perchlorates, where our DFT code's match a calculation with all the electrons."}, "notes": ["A Bader charge is not an oxidation state: in a salt it's usually smaller, and in an alloy it also counts how the atoms share the space.", "Our own script averages the atoms' charges, and gives any maximum of the density on a bond between two like atoms of a non-metal or metalloid to those atoms.", "Electrons between the atoms, as in an electride, count as an atom's unless the density has a maximum there.", "The values leave out spin–orbit coupling.", "The remaining notes are on the crystal's structure and ground state.", "r²SCAN puts the magnetic metals Cr, Fe and Co too low in energy beside many of their compounds, so one that has been made can seem unstable, most of all where that element is among its competing phases.", "r²SCAN can give a metal moments that are too large, or that the real one lacks, and can choose the wrong order."], "values": {"mean_charges_e": {"Ti": 1.48, "Mn": -0.47, "Co": -0.63, "Pt": -2.81, "Al": 1.88}, "mean_basin_volumes_Å3": {"Ti": 9.1, "Mn": 14.5, "Co": 14.7, "Pt": 25.5, "Al": 6.0}}, "structure": {"cell": {"a": 4.259, "c": 6.082}, "sites": [["Ti", "2g", 0, 0.5, 0.2478], ["Mn", "1a", 0, 0, 0], ["Co", "1c", 0.5, 0.5, 0.5], ["Pt", "1b", 0.5, 0.5, 0], ["Pt", "1d", 0, 0, 0.5], ["Al", "2g", 0, 0.5, 0.7487]], "relaxed_in": "r²SCAN", "starting_structure": "a calculated one from the Open Quantum Materials Database"}, "ground_state": {"method": "r²SCAN", "program": "our DFT code", "energy_above_hull_meV_per_atom": 28, "magnetic_order": "antiferromagnetic"}, "run_times": {"this_property": ["Our DFT code, r²SCAN single point with Bader charges (16 atoms, 400 k-points, spin-polarised): 79 s on 16 vCPUs (AMD EPYC)."]}}